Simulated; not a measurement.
{"formula": "C13H12S2", "space_group": "P2_12_12", "property": "orbital make-up of the electronic states", "method": {"name": "r²SCAN+rVV10, with Löwdin's projections of the states", "program": "our DFT code", "known_error": "In our tests on 61 crystals, our DFT code and VASP agreed within 0.05 eV on a centre and 1 point on a share nine times in ten, but another choice of orbitals often changes a share by 10 to 60% of itself, and typically moves a centre by 0.1 eV, or by 0.3 for an early metal's d and 0.7 for a metal's p."}, "notes": ["Our DFT code projects the states on free atoms' orbitals, made orthogonal by Löwdin's method, and our own script averages over energy, so counts and shares are approximate.", "A shell's centre is the mean energy of the middle 80% of its filled states, over all its element's atoms, and its marks are the means around their 10% and 90% points. Its count includes its share of the bonds, so a formally empty shell has one too.", "Energies are from the valence-band top, and states are counted down to −12 eV, or −17 for C 2p and S 3p. A shell may have gaps between its marks, so its centre is a mean and needn't be a level. Weight in a distant band can pull a mark far out, and the centre too.", "The shares of the highest filled and the lowest empty state are means over any states that are degenerate with them. Those within 0.3 eV can differ, since a flatter band nearby can outweigh that state.", "The rest of the states lies in shells that aren't named, such as most elements' outer s, or in no orbital, as between the atoms.", "The remaining notes are on the crystal's structure and ground state.", "In a crystal of molecules, the gap in r²SCAN+rVV10 was typically 35 to 45% narrower than by G₀W₀ in our tests."], "values": {"filled_shells": {"C 2p": {"electrons_per_atom": 3.1, "centre_eV": null, "lower_mark_eV": null, "upper_mark_eV": -1.5}, "H 1s": {"electrons_per_atom": 0.7, "centre_eV": -6.15, "lower_mark_eV": -10.3, "upper_mark_eV": -3.4}, "S 3p": {"electrons_per_atom": 4.1, "centre_eV": -3.15, "lower_mark_eV": -8.4, "upper_mark_eV": -0.2}}, "shares_within_0.3_eV_of_the_valence_band_top_percent": {"S 3p": 56, "C 2p": 42, "H 1s": 1, "the rest": 1}, "shares_within_0.3_eV_of_the_conduction_band_bottom_percent": {"C 2p": 81, "S 3p": 5, "H 1s": 2, "the rest": 12}, "shares_of_the_highest_filled_state_percent": {"S 3p": 56, "C 2p": 42, "H 1s": 1, "the rest": 1}, "shares_of_the_lowest_empty_state_percent": {"C 2p": 72, "S 3p": 9, "H 1s": 2, "the rest": 17}}, "structure": {"cell": {"a": 10.127, "b": 12.029, "c": 4.377}, "sites": [["C", "2a", 0, 0, 0.2335], ["C", "4c", 0.0086, 0.3356, 0.805], ["C", "4c", 0.0161, 0.2301, 0.9348], ["C", "4c", 0.1043, 0.3719, 0.601], ["C", "4c", 0.1213, 0.1602, 0.8614], ["C", "4c", 0.2092, 0.302, 0.5273], ["C", "4c", 0.218, 0.1971, 0.6561], ["H", "4c", 0.0228, 0.9299, 0.3826], ["H", "4c", 0.0595, 0.7952, 0.095], ["H", "4c", 0.0734, 0.6107, 0.8665], ["H", "4c", 0.0983, 0.4536, 0.4977], ["H", "4c", 0.2003, 0.643, 0.4033], ["H", "4c", 0.2164, 0.8291, 0.6346], ["S", "4c", 0.1481, 0.0271, 0.0169]], "relaxed_in": "r²SCAN+rVV10", "starting_structure": "a measured one from the Crystallography Open Database"}, "ground_state": {"method": "r²SCAN+rVV10", "program": "our DFT code", "energy_above_hull_meV_per_atom": 150, "magnetic_order": "none"}, "notes_on_the_results": {"notes": ["Part of C 2p lies far down, among the s bands, which pull its lower mark down to −11.6 eV, and can pull its centre too, which comes out at −5.50 eV, so neither is given as a value.", "The remaining notes are on the crystal's structure and ground state.", "Its volume ends 6% smaller than in the measured structure from which it began. The calculation leaves out thermal and zero-point expansion."]}, "run_times": {"this_property": ["Our DFT code, r²SCAN+rVV10 single point with density of states (54 atoms, 54 k-points, 390-point k-mesh for the density of states): 69 s on 16 vCPUs (AMD EPYC)."]}}